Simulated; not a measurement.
{"formula": "La2ScRh4Sb3", "space_group": "P-4m2", "property": "Bader charges", "method": {"name": "r²SCAN, with Bader's analysis of the density", "program": "our DFT code", "known_error": "In our tests on over 100 crystals, our DFT code's and VASP's mean charges of an element differed by 0.01 e in the median, and by about 0.3 e at most, in perchlorates, where our DFT code's match a calculation with all the electrons."}, "notes": ["Sites are numbered by element in the order of the structure's list, and are given only where an element's atoms differ by 0.05 e or more.", "A Bader charge is not an oxidation state: in a salt it's usually smaller, and in an alloy it also counts how the atoms share the space.", "Our own script averages the atoms' charges, and gives any maximum of the density on a bond between two like atoms of a non-metal or metalloid to those atoms.", "Electrons between the atoms, as in an electride, count as an atom's unless the density has a maximum there.", "The values leave out spin–orbit coupling.", "The remaining notes are on the crystal's structure and ground state.", "The magnetic orders were compared without spin–orbit coupling, which is strong on Rh, and can change which is lowest."], "caution": "The crystal's structure or ground state is in some doubt; see the notes after the results.", "structure": {"cell": {"a": 4.43, "c": 11.002}, "sites": [["La", "2g", 0, 0.5, 0.2606], ["Sc", "1a", 0, 0, 0], ["Rh", "1c", 0.5, 0.5, 0.5], ["Rh", "1d", 0, 0, 0.5], ["Rh", "2g", 0, 0.5, 0.865], ["Sb", "1b", 0.5, 0.5, 0], ["Sb", "2g", 0, 0.5, 0.63]], "relaxed_in": "r²SCAN", "starting_structure": "a calculated one from the Alexandria database"}, "values": {"mean_charges_e": {"La": 1.55, "Sc": 1.47, "Rh": -1.0, "Sb": -0.18}, "charges_of_unlike_sites_e": {"Rh1": -0.66, "Rh2": -0.67, "Rh3": -1.34, "Sb1": -0.4, "Sb2": -0.07}, "mean_basin_volumes_Å3": {"La": 22.6, "Sc": 11.8, "Rh": 22.4, "Sb": 23.2}}, "ground_state": {"method": "r²SCAN", "program": "our DFT code", "energy_above_hull_meV_per_atom": 44, "magnetic_order": "antiferromagnetic", "kind_of_order_is_decided_in_this_method": false}, "notes_on_the_results": {"notes": ["The remaining notes are on the crystal's structure and ground state.", "The magnetic order is undecided, since the lowest states are too close to rank with confidence. DFT often gives a metal weak moments that the real one lacks, so this one's may not be real."]}, "run_times": {"this_property": ["Our DFT code, r²SCAN single point with Bader charges (20 atoms, 256 k-points, spin-polarised): 1.7 min on 16 vCPUs (AMD EPYC)."]}}